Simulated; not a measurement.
{"formula": "CoIrGa2", "space_group": "P4/mmm", "property": "relaxed structure and formation energy", "method": {"name": "r²SCAN", "program": "our DFT code", "known_error": "On magnetic metals in our tests, it missed measured formation enthalpies by 0.08 eV per atom and volumes by 2% on average. Its competing phases and elements may have used any of our builds. Put on one zero, their energies agreed within 0.13 meV per atom in nine of ten, but about one magnetic run in fifty ended in another state."}, "notes": ["A learned potential took the relaxation's first steps, and DFT finished it. No distortion of lower symmetry was looked for, except any that an order of spins or orbitals brings, so the crystal may be unstable against one.", "The values with spin–orbit coupling rest on a further run, with no atom moved and the spins started along c. All the others leave it out. In our tests on six compounds, our DFT code and VASP differed by 0.01 eV per atom on average in the coupling's effect on the formation energy.", "The hull is built from a list of measured and predicted phases of these elements, in the same method. Most of those were relaxed by a learned potential and then loosely by DFT, which in a few left the potential's cell as it was.", "In our tests the cohesive energies of 22 transition metals missed by 0.4 eV per atom on average, and a compound carries its elements' errors in proportion.", "The states at the Fermi level are averaged over about 0.1 eV.", "The formation energy is relative to ferromagnetic fcc Co (lower in r²SCAN than its usual form), fcc Ir and α-Ga.", "r²SCAN puts the magnetic metals Cr, Fe and Co too low in energy beside many of their compounds, so one that has been made can seem unstable, most of all where that element is among its competing phases. In our tests, the formation energies of CoSb, Co₂P, Zr₂Co, HfCo₂, FeGe, FeSi and Cr₃Si lay about 0.1 to 0.2 eV per atom above measured ones, but those of Pt's alloys with Cr or Fe (CrPt₃, FePt, FePt₃ and Fe₃Pt) lay about as far below.", "r²SCAN can give a metal moments that are too large, or that the real one lacks, and can choose the wrong order."], "caution": "Some of these results are doubtful; see the notes after them.", "structure": {"cell": {"a": 2.94, "c": 5.914}, "sites": [["Co", "1a", 0, 0, 0], ["Ir", "1b", 0, 0, 0.5], ["Ga", "2h", 0.5, 0.5, 0.2316]], "relaxed_in": "r²SCAN", "before_relaxation": {"source": "a calculated one from the Alexandria database", "space_group": "P4/mmm", "cell": {"a": 2.985, "c": 5.907}, "sites": [["Co", "1a", 0, 0, 0], ["Ir", "1b", 0, 0, 0.5], ["Ga", "2h", 0.5, 0.5, 0.2317]]}}, "values": {"formation_energy_eV_per_atom": -0.319, "energy_above_hull_meV_per_atom": 58, "cohesive_energy_eV_per_atom": 4.7, "band_gap_eV": 0.0, "states_at_fermi_level_per_eV_per_atom": 0.27, "unenhanced_sommerfeld_coefficient_mJ_per_K2_per_mol_of_atoms": 0.63, "density_g_per_cm3": 12.69, "volume_Å3_per_atom": 12.78, "magnetic_order": "ferromagnetic", "kind_of_order_is_decided_in_this_method": false, "net_moment_μB_per_formula_unit": 0.63, "formation_energy_with_spin_orbit_eV_per_atom": -0.304, "band_gap_with_spin_orbit_eV": 0.0, "states_at_fermi_level_with_spin_orbit_per_eV_per_atom": 0.28, "dimensions_of_bonding": 3, "is_polar": false, "nearest_neighbours_Å": {"Co–Ga": 2.49, "Ir–Ga": 2.62}, "neighbours": {"Co": "8 Ga at 2.49 Å, 4 Co at 2.94 Å and 2 Ir at 2.96 Å", "Ir": "8 Ga at 2.62 Å, 4 Ir at 2.94 Å and 2 Co at 2.96 Å", "Ga": "4 Co at 2.49 Å, 4 Ir at 2.62 Å and 5 Ga (1 at 2.74 and 4 at 2.94 Å)"}, "lowest_mixture_of_other_formulas": [{"formula": "Ir3Ga5", "space_group": "P-4n2", "share_of_atoms": 0.667, "formation_energy_eV_per_atom": -0.517, "structure_is_from": "the Materials Project"}, {"formula": "CoGa", "space_group": "Pm-3m", "share_of_atoms": 0.167, "formation_energy_eV_per_atom": -0.189, "structure_is_from": "the Materials Project"}, {"formula": "Co", "share_of_atoms": 0.167}], "energy_above_that_mixture_meV_per_atom": 58}, "notes_on_the_results": {"notes": ["Another structure of this formula, one from the Materials Project in space group Fm-3m, lies 25 meV per atom below the crystal. That structure has a formation energy of −0.343 eV per atom and 13.0 Å³ per atom, and is listed with 4 atoms in its primitive cell. On its own mesh of k-points, that structure's gap is zero in r²SCAN.", "The magnetic order is undecided, since the lowest states are too close to rank with confidence."]}, "run_times": {"relaxation_and_ground_state": ["The learned potential PET-OMat, first guess at the structure, which DFT may not use (4 atoms): 10 s on 4 vCPUs (AMD EPYC).", "Our DFT code, r²SCAN single point, 11 runs: from 5 s (4 atoms, 576 k-points, light settings) to 30 s (16 atoms, 144 k-points, spin-polarised, light settings) on 4 vCPUs (AMD EPYC), summing to 2.3 min.", "Our DFT code, r²SCAN single point, 3 runs (spin-polarised): from 12 s (16 atoms, 150 k-points, light settings) to 19 s (8 atoms, 2,016 k-points) on 16 vCPUs (AMD EPYC), summing to 45 s.", "Our DFT code, r²SCAN relaxation (4 atoms, 810 k-points, spin-polarised, 7 steps): 15 s on 4 vCPUs (AMD EPYC).", "Our DFT code, r²SCAN relaxation, 4 runs (spin-polarised): from 10 s (8 atoms, 392 k-points, 6 steps) to 15 s (4 atoms, 4,032 k-points, 5 steps) on 16 vCPUs (AMD EPYC), summing to 51 s.", "Our DFT code, r²SCAN single point with band energies (4 atoms, 4,032 k-points, bands at 364 k-points, spin-polarised): 12 s on 16 vCPUs (AMD EPYC).", "Our DFT code, r²SCAN single point with density of states (4 atoms, 2,744 k-points, spin-polarised): 27 s on 4 vCPUs (AMD EPYC).", "Our DFT code, r²SCAN+SOC single point with density of states (4 atoms, 2,744 k-points): 21 s on 16 vCPUs (AMD EPYC).", "Together these used 47 vCPU-minutes."]}}